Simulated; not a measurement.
{"formula": "MoS2", "space_group": "P6_3/mmc", "property": "point defect", "of": {"defect": "Ni on Mo's site"}, "method": {"name": "r²SCAN+rVV10 supercell at one k-point, searched from several starting structures in PBEsol, corrected for its size, and set against HSE06's band edges", "program": "VASP 6.6.1, with our DFT code for the band edges and the permittivity, and pydefect 0.10.1 for the correction", "known_error": "Twenty-nine levels of Ti to Cu, nearly all in tetrahedral semiconductors, were 0.2 eV from measured ones on average, but both in gaps of over 3.5 eV were 0.8 too high; formation energies were 0.5 eV off for Schottky and Frenkel pairs, nearly all in halides, and a like calculation of neutral oxygen vacancies was 0.8 eV off."}, "notes": ["Charges from +2 to −4 were calculated, in a supercell of 54 atoms whose images lie 9.5 Å apart. There, at one mean-value k-point, away from Γ, VASP relaxed 37 defect structures with PBEsol, and then, with r²SCAN+rVV10, the best at each charge that the defect held. A relaxation stops, often at its first step in the second functional, once it is predicted to gain under 4 meV more in the first or 8 meV in the second, and that gain is counted. One that runs out of steps may have up to 50 meV left. The size correction (after Kumagai and Oba) uses a static permittivity of 4.2 to 13.5 by axis.", "The remaining notes are on the crystal's structure and ground state.", "A crystal with this formula and space group has been made, but this one began from another, predicted structure, and needn't have the same arrangement of atoms.", "The gap in r²SCAN+rVV10 is typically 20 to 30% too narrow, by our tests."], "caution": "Some of these results are doubtful; see the notes after them.", "structure": {"cell": {"a": 3.171, "c": 13.567}, "sites": [["Mo", "2c", "1/3", "2/3", 0.25], ["S", "4e", 0, 0, 0.1353]], "relaxed_in": "r²SCAN+rVV10", "starting_structure": "a calculated one from the Alexandria database"}, "values": {"host_band_gap_eV": 1.75, "stable_charges": [1, 0, -1, -2], "transition_levels": [{"charges": "+1/0", "above_valence_band_eV": 0.27, "below_conduction_band_eV": 1.47}, {"charges": "0/-1", "above_valence_band_eV": 0.95, "below_conduction_band_eV": 0.79}, {"charges": "-1/-2", "above_valence_band_eV": 1.64, "below_conduction_band_eV": 0.11}], "formation_energy_with_fermi_level_at_valence_band_top_eV": {"+2": 3.13, "+1": 2.72, "0": 3.0, "-1": 3.95, "-2": 5.59}, "formation_energy_with_fermi_level_in_mid_gap_eV": 3.0, "growth_for_these_energies": {"favours_the_defect": "most", "chemical_potentials_from_elements_at_0_K_eV": {"Ni": -0.78, "Mo": -2.31}, "in_equilibrium_with": ["solid NiS₂ from the Materials Project"]}, "unpaired_electrons": {"+1": 1, "0": null, "-1": 1, "-2": null}, "capture_of_a_carrier": {"charge_before": -1, "captures": "hole", "zero_phonon_line_eV": 0.95, "relaxation_energy_eV": 0.07, "mean_phonon_energy_meV": null, "huang_rhys_factor": null, "classical_barrier_to_nonradiative_capture_eV": null, "emission_peak_if_radiative_eV": 0.88, "emission_width_at_300_K_eV": 0.14}}, "ground_state": {"method": "r²SCAN+rVV10", "program": "our DFT code", "energy_above_hull_meV_per_atom": 24, "magnetic_order": "none"}, "notes_on_the_results": {"notes": ["The perfect crystal gains by a distortion that a defect or a carrier set off in another calculation, so it is probably unstable at 0 K, and these numbers are for the undistorted form.", "Aligned by the mean electrostatic potential, HSE06's valence-band top lies 0.28 eV below r²SCAN+rVV10's, and its conduction-band bottom 0.12 eV above r²SCAN+rVV10's, whose gap is 1.34 eV with the supercell's settings. Unless it is said below, a deep level stays put while those edges move, so its depth changes by that edge's shift.", "At a charge of −2, with two unpaired electrons and 64% of the atoms' spin on three Mo and one Ni, it has 4 S at 2.19 Å, where Mo had 6 S at 2.40 Å (of which 2 S are now 2.81 to 3.01 Å away), and lies 0.6 Å off the site. At a charge of −1, with one unpaired electron and 66% of the atoms' spin on three Mo, it has 5 S at 2.19 to 2.37 Å, where Mo had 6 S at 2.40 Å (of which 1 S is now 3.24 Å away), and lies 0.7 Å off the site. At a charge of 0, it has 5 S at 2.20 to 2.39 Å, where Mo had 6 S at 2.40 Å (of which 1 S is now 3.23 Å away), and lies 0.6 Å off the site. At a charge of +1, with one unpaired electron and 67% of the atoms' spin on two Mo, it has 5 S at 2.21 to 2.37 Å, where Mo had 6 S at 2.40 Å (of which 1 S is now 3.23 Å away), and lies 0.6 Å off the site.", "At a charge of +2 it or the atoms near it can rearrange, but the best such structure that was found misses being stable by 0.41 eV where it comes nearest: it has 6 S at 2.27 to 2.31 Å, where Mo had 6 S at 2.40 Å.", "At a charge of −1 the defect can capture a hole from the valence-band top, which frees 0.95 eV. The atoms then move, by 1.6 amu^½ Å in mass-weighted distance, and give 0.07 eV to phonons, so the emission peaks at 0.88 eV. They relax too little within the cell for the phonons' energy to be told from noise, but by a classical estimate the band is 0.14 eV wide at half its height at 300 K. As it came, that energy is 30 meV, for a Huang–Rhys factor of 2.3, which is only for information. The two states' parabolas cross 2.8 eV up, which is the classical barrier to capture without light. Any error in HSE06's gap passes into these energies. This isn't the light of a transition within Ni's own d or f shells, which wasn't calculated. With so little relaxation the barrier can't be told from noise either. In our tests in GaN, this method's emission peaks were 0.15 to 0.9 eV too low.", "Where Ni has a partly filled d or f shell, its levels are less sure, since r²SCAN misplaces such a shell. The spin isn't settled, since with two unpaired electrons the charge of 0 lies only about 0.05 eV higher than with none; and with no unpaired electrons the charge of −2 lies only about 0.03 eV higher than with two. That near the conduction-band bottom, and at so high a charge, (−1/−2) may not lie in the gap at all, given the error of the correction for the cell's size.", "The level (+1/0) lies inside r²SCAN's own valence band, and would leave the gap if it moved with that edge to HSE06's. The level (−1/−2) lies inside r²SCAN's own conduction band, and would leave the gap if it moved with that edge to HSE06's. Only the nearest neighbours are listed, so longer bonds may be left out.", "The remaining notes are on the crystal's structure and ground state.", "The crystal lies 24 meV per atom above another structure of this formula, a measured one (COD 1531960) in space group P6_3/mmc too but with its atoms arranged differently."]}, "run_times": {"this_property": ["Our DFT code, r²SCAN single point, 2 runs (6 atoms): 5 s (98 k-points) and 6 s (432 k-points) on 4 vCPUs (AMD EPYC).", "Our DFT code, r²SCAN single point with band energies, 4 runs (6 atoms): from 4 s (98 k-points, bands at 16 k-points) to 6 s (98 k-points, bands at 67 k-points) on 4 vCPUs (AMD EPYC), summing to 20 s.", "Our DFT code, HSE06 single point with band energies (6 atoms, 162 k-points, bands at 1 k-point): 23 s on 16 vCPUs (AMD EPYC).", "Our DFT code, r²SCAN DFPT Γ-point phonons, permittivity and Born charges with their ground state (6 atoms, 162 k-points, further k-points of its own for the field's response): 35 s on 4 vCPUs (AMD EPYC).", "pydefect, finite-size charge corrections, 41 runs: 2 to 4 s each on 4 vCPUs, summing to 93 s.", "Its runs, timed or not, include those on the perfect crystal, and any on an element, but not those behind its hull of competing phases."]}}